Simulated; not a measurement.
{"formula": "CsLi2Br2Cl", "space_group": "Cmcm", "property": "orbital make-up of the electronic states", "method": {"name": "r²SCAN+rVV10, with Löwdin's projections of the states", "program": "our DFT code", "known_error": "In our tests on 61 crystals, our DFT code and VASP agreed within 0.05 eV on a centre and 1 point on a share nine times in ten, but another choice of orbitals often changes a share by 10 to 60% of itself, and typically moves a centre by 0.1 eV, or by 0.3 for an early metal's d and 0.7 for a metal's p."}, "notes": ["Our DFT code projects the states on free atoms' orbitals, made orthogonal by Löwdin's method, and our own script averages over energy, so counts and shares are approximate.", "A shell's centre is the mean energy of the middle 80% of its filled states, over all its element's atoms, and its marks are the means around their 10% and 90% points. Its count includes its share of the bonds, so a formally empty shell has one too.", "Energies are from the valence-band top, and states are counted down to −17 eV. A shell may have gaps between its marks, so its centre is a mean and needn't be a level. Weight in a distant band can pull a mark far out, and the centre too.", "The shares of the highest filled and the lowest empty state are means over any states that are degenerate with them. Those within 0.3 eV can differ, since a flatter band nearby can outweigh that state.", "The empty d shell of Cs isn't projected on, so the other atoms' shares take in part of that weight.", "These states are calculated without spin–orbit coupling, which would split Br 4p and Cs 5p.", "The remaining notes are on the crystal's structure and ground state.", "The gap of a halide in r²SCAN+rVV10 is typically 25 to 35% too narrow, by our tests."], "caution": "Some of these results are doubtful; see the notes after them.", "values": {"filled_shells": {"Cs 5p": {"electrons_per_atom": 6.0, "centre_eV": -6.28, "lower_mark_eV": -6.4, "upper_mark_eV": -6.2}, "Br 4p": {"electrons_per_atom": 5.8, "centre_eV": -0.65, "lower_mark_eV": -1.4, "upper_mark_eV": -0.1}, "Cl 3p": {"electrons_per_atom": 5.8, "centre_eV": -1.99, "lower_mark_eV": -2.6, "upper_mark_eV": -0.9}}, "shares_within_0.3_eV_of_the_valence_band_top_percent": {"Br 4p": 96, "Cl 3p": 3, "the rest": 2}, "shares_within_0.3_eV_of_the_conduction_band_bottom_percent": {"Br 4p": 2, "Cl 3p": 1, "the rest": 98}, "shares_of_the_highest_filled_state_percent": {"Br 4p": 99, "the rest": 1}, "shares_of_the_lowest_empty_state_percent": {"the rest": 100}}, "structure": {"cell": {"a": 9.946, "b": 11.532, "c": 5.955}, "sites": [["Cs", "4c", 0, 0.1721, 0.25], ["Li", "8e", 0.3482, 0, 0], ["Br", "8g", 0.2118, 0.8797, 0.25], ["Cl", "4c", 0, 0.5944, 0.25]], "relaxed_in": "r²SCAN+rVV10", "starting_structure": "a calculated one from the Alexandria database"}, "ground_state": {"method": "r²SCAN+rVV10", "program": "our DFT code", "energy_above_hull_meV_per_atom": 21, "magnetic_order": "none"}, "notes_on_the_results": {"notes": ["The highest energy at which Cs 5p holds most of the states is −6.15 eV, and the next band begins 3.50 eV above that.", "The rest of the states lies in shells that aren't named, such as most elements' outer s, or in no orbital, as between the atoms. At the conduction-band bottom it is so large that the named shells are a poor description. Most metals' empty p shells aren't projected on, so their neighbours' counts and shares take in part of that weight."]}, "run_times": {"this_property": ["Our DFT code, r²SCAN+rVV10 single point with density of states (12 atoms, 80 k-points, 640-point k-mesh for the density of states): 22 s on 16 vCPUs (Intel Xeon)."]}}